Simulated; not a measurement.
{"formula": "Ag6TeO6", "space_group": "R-3", "property": "spin–orbit splittings at the band edges", "method": {"name": "r²SCAN with spin–orbit coupling", "program": "dft", "known_error": "In our tests on 11 semiconductors with no atom heavier than tellurium, r²SCAN's split-off energies were typically 5% under the measured ones (in Carrier and Wei, arXiv:cond-mat/0403409), while its gaps are usually too narrow, and its spin splittings have had only one test against measurement (Sakano et al., arXiv:1205.3005)."}, "notes": ["The bands, and so the gap, were made self-consistent with spin–orbit coupling, with no atom moved.", "The crystal has an inversion, which with time reversal keeps every level twofold, so no band's spins are split.", "Coordinates of k are in the reciprocal axes of the conventional cell.", "The remaining notes are on the crystal's structure and ground state.", "r²SCAN puts Cu's and Ag's filled d levels too high, so such a compound's gap is typically 0.8 to 1.5 eV too narrow, and can close."], "caution": "The crystal's structure or ground state is in some doubt; see the notes after the results.", "structure": {"cell": {"a": 10.262, "c": 6.113}, "sites": [["Ag", "18f", 0.0878, 0.277, 0.6272], ["Te", "3a", 0, 0, 0], ["O", "18f", 0.0869, 0.1768, 0.1897]], "relaxed_in": "r²SCAN", "starting_structure": "a guess, made by putting other elements into another crystal's structure, and relaxing or resizing it with learned potentials"}, "values": {"r²SCAN_gap_without_the_coupling_eV": 0.43, "r²SCAN_gap_with_the_coupling_eV": 0.42, "valence_top_at": "near k = (0.54, 0.21, 0.15)", "conduction_bottom_at": "Γ", "valence_spin_splitting_meV": 0, "valence_spin_splitting_coefficient_α_eV_Å": 0, "conduction_spin_splitting_meV": 0, "conduction_spin_splitting_coefficient_α_eV_Å": 0}, "ground_state": {"method": "r²SCAN", "program": "dft", "energy_above_hull_meV_per_atom": 0, "magnetic_order": "none"}, "notes_on_the_results": {"notes": ["Without the coupling, neither edge is a threefold level that lies clear of the other bands, so no split-off energy is given.", "The remaining notes are on the crystal's structure and ground state.", "The crystal's relaxation moved far from the starting structure."]}, "run_times": {"this_property": ["r²SCAN+SOC single point with band energies (13 atoms, 5×5×5 k-mesh, with a search for the band edges over many further k-points): 14 s on 16 vCPUs (AMD EPYC)."]}}